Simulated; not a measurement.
{"formula": "TaCl3", "space_group": "C2/m", "property": "relaxed structure and ground state", "method": {"name": "vdW-DF-cx", "program": "VASP 6.6.1", "in_general": "The crystal is relaxed with density functional theory in VASP, a plane-wave PAW code, using vdW-DF-cx, a nonlocal van der Waals functional, with spin. DFT starts from a learned potential's guess (PET-MAD or PET-OMat) where that lies near the starting structure, and from the starting structure too where the guess goes far. A few collinear magnetic orders are tried wherever a moment survives, and the relaxation keeps the starting symmetry unless such an order lowers it. All this is at 0 K, for perfectly ordered crystals, without zero-point energy, spin–orbit coupling or a Hubbard U. VASP gives the energies, forces and stresses, and our own optimiser moves the atoms and the cell, with the stress corrected for the finite cutoff.", "caveats": ["We have no measured structure of TaCl₃. This layered one is hypothetical, and may not be the solid that was measured."]}, "structure": {"cell": {"a": 6.116, "b": 9.765, "c": 6.437, "beta": 106.16}, "sites": [["Ta", "4g", 0, 0.1348, 0], ["Cl", "4i", 0.257, 0, 0.2747], ["Cl", "8j", 0.2354, 0.3324, 0.2188]], "relaxed_in": "vdW-DF-cx", "starting_structure": "a calculated one from the Alexandria database", "before_relaxation": {"space_group": "C2/m", "cell": {"a": 6.27, "b": 9.908, "c": 7.111, "beta": 105.27}, "sites": [["Ta", "4g", 0, 0.1333, 0], ["Cl", "4i", 0.2424, 0, 0.2536], ["Cl", "8j", 0.2338, 0.3306, 0.1957]]}}, "values": {"volume_Å3_per_atom": 23.08, "density_g_per_cm3": 5.17, "formation_energy_eV_per_atom": -1.34, "band_gap_eV": 0.24, "least_direct_gap_eV": 0.32, "magnetic_order": "none"}, "notes_on_the_results": {"notes": ["Relaxed TaCl₃: space group C2/m, 8 atoms in the primitive cell, 23.08 Å³ per atom, 5.17 g/cm³", "Neighbours: Ta has 6 Cl (2 at 2.40, 2 at 2.44 and 2 at 2.58 Å) and 1 Ta at 2.63 Å [TaCl₆ octahedron, angles 82 to 114°]. Cl1 has 2 Ta at 2.40 Å (66° apart). Cl2 has 2 Ta at 2.44 and 2.58 Å (98° apart).", "The strongest bonds, judged by their lengths, form layers, and the shortest contact between those is Cl–Cl at 3.53 Å.", "DFT ends in this structure both from the starting structure and from a learned potential's guess.", "Formation energy: −1.340 eV per atom, from bcc Ta (space group Im-3m) and Cl₂ molecules.", "Magnetism: no moments. No lower state came from starting with parallel or opposed spins.", "Band gap (vdW-DF-cx): 0.24 eV, indirect, from the zone-boundary point k = (0, 1, 0) to a point near k = (0.75, 0, −0.35). The least direct gap is 0.32 eV, at the zone-boundary point k = (0, 1, 0). Here k is in the reciprocal axes of the conventional cell."]}, "run_times": {"this_calculation": ["The learned potential PET-MAD, first guess at the structure, which DFT may not use (8 atoms): 10 s on 4 vCPUs (AMD EPYC).", "VASP, vdW-DF-cx single point, 6 runs (8 atoms): from 32 s (48 k-points, light settings) to 90 s (128 k-points) on 16 vCPUs, summing to 5.5 min.", "The learned potential PET-OMat, finite-difference Hessian to precondition DFT's relaxation, 4 runs (8 atoms): 9 to 11 s each on 4 vCPUs (AMD EPYC), summing to 39 s.", "VASP, vdW-DF-cx relaxation, 4 runs (8 atoms): from 1.9 min (24 k-points, 3 steps) to 4.2 min (60 k-points, 6 steps) on 16 vCPUs, summing to 12 min.", "VASP, vdW-DF-cx single point with band energies (8 atoms, 5×5×5 k-mesh, bands at 233 k-points): 1.7 min on 16 vCPUs (AMD EPYC).", "Together these used 5.1 vCPU-hours."]}}